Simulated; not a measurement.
{"film": "amorphous In–Ga–Zn oxide (In:Ga:Zn = 2:3:1)", "defect": "one added H", "method": "Plane-wave PAW DFT in VASP 6.6.1, with the potentials In_d, Ga_d_GW, Zn, O and H, at 450 eV, in a periodic amorphous cell of about 72 metal atoms, made self-consistent at the one k-point (¼, ¼, ¼). Each run begins with a rough one in PBEsol, which in a charged cell gives a BRMIX warning, as it starts from neutral atoms. Every run is a single point at a structure that r²SCAN relaxed in our DFT code, in a cell that a learned potential had quenched. A defect's structure is a minimum from a search about one site. It needn't be the lowest there, nor its charge the stable one. The cell has one defect for about 100 O, and a uniform background cancels any charge. Its O are matched to the perfect film's by the least movement, which also names any vacant site, and a distance from the defect is from the nearest of that site and its H. r²SCAN and LAK are meta-GGAs, and HSE06 is a screened hybrid. A shift is a core electron's binding energy, as XPS sees it, less its element's mean in the perfect cell. An initial-state shift has no hole, and is that of the depth of r²SCAN's 1s level, for the metals too. A shift with the hole comes from the cost in total energy of taking an electron from one atom's O 1s, In 3d, Ga 2p or Zn 2p shell and out of the cell, while the valence electrons relax, without spin, and the atoms and the other core electrons are held. That cost less the 1s level's depth is set against its mean over eight O, or two atoms of that metal, drawn at random from the perfect cell, and the difference is added to the initial-state shift. A defect's cell is aligned with the perfect one on the levels of the half of the atoms that lie furthest from the defect. The atoms described are any hydroxyl's O, the nearest metal to any H on metal and, where electrons are trapped, the nearby metal or pair of metals whose spheres gain most s electrons in r²SCAN. Beside an H, those must also match the metals that hold the electrons in our DFT code. If that leaves no O or no metal, the most changed one is added, which is that within 4 Å whose 1s level the defect moves most, up or down. In, Ga and Zn count as bonded to O within 2.65, 2.35 and 2.5 Å, and to H within 2.45, 2.2 and 2.25, and H to O within 1.3.", "film's_making": "The film is modelled by 8 cubic, periodic and stoichiometric cells of 174 atoms, with no surface and no hydrogen of their own. A learned potential cooled each from a melt, at 10 K/ps from 1,900 to 700 K, at no pressure. r²SCAN relaxed the cells to zero pressure, though a cube keeps a shear stress of about 1 GPa, and aged them: it put a vacancy (neutral, and +2) or a proton at each O, or a hydride beside each metal atom, relaxed, undid that and relaxed again, and kept any form that was over 0.04 eV lower with no O–O or metal–metal bond. A wider search can still find lower ones. A sputtered or ALD film isn't made so, and its structure may differ.", "known_errors": "An initial-state shift can have the wrong sign beside a defect: in our first 450 or so defects, r²SCAN's hole added 0.4 to 1.0 eV at a hydroxyl, and took 0.3 to 1.0 eV from a metal with trapped electrons, 0.2 ± 0.1 from a hydride's metal and 0.1 ± 0.2 from an O beside a vacancy. Beside a charged defect that was alone, with no free carriers, the shifts would be roughly 0.2 eV higher for each positive charge and lower for each negative one, which can be 100% of them, and that isn't added. The few drawn atoms leave the zero of the shifts with a hole unsure by about 0.04 eV, or 8% of a shift of 0.5 eV. In five defects' cells, a cutoff of 600 eV or four k-points moved r²SCAN's shifts by at most 0.01 eV, or 2% of their mean size. Between gases, such shifts were within about 5% of those of PySCF with all electrons, though each metal had only two or three gases. No larger cell was tried, and no second code has repeated a film.", "lab_check": "Against hydroxyls' measured O 1s shifts in eight crystalline hydroxides and oxyhydroxides, r²SCAN's were 14% (0.16 eV) off on average, mostly too small, which passes our bar of 25%. LAK's and HSE06's were 12% off. In amorphous InGaZnO₄, ZnGa₂O₄ and ZnAl₂O₄, seven separations of O 1s from a metal's line, less the same in that metal's own oxide, were 92% (0.23 eV) off in r²SCAN, which misses that bar, though the sources themselves scatter by 0.1 to 0.3 eV. The shifts of metal–metal bonds in GaSe and InSe had the right sign and were 33% too small, but are too few for a test. No shift at a vacancy or a hydride was checked.", "series": "XPS shifts: added H atoms in amorphous In–Ga–Zn oxide (In:Ga:Zn = 2:3:1)", "cell": {"name": "cell 7, site 160", "atoms_with_no_defect": "In24 Ga36 Zn12 O102", "side_Å": 12.98, "film's_density_g/cm³": 5.81}, "charge": "−1", "hydrogen_is": "a hydroxyl", "atoms_within_4_Å_of_the_defect_or_described_below,_by_their_numbers_in_this_cell,_xyz_in_Å": "H 174: 0.00 0.00 0.00; O 139: -0.59 -0.41 -0.68; O 147: 0.85 1.30 1.01; Ga 39: -0.81 0.83 -2.11; Ga 58: 2.16 0.22 1.75; Zn 71: -0.59 1.77 2.15; O 157: -0.48 2.47 -1.34; In 16: -0.80 -2.64 -0.75; O 113: -2.19 0.86 1.67; O 151: 2.92 -0.38 0.19; In 18: -3.06 0.05 -0.12; In 3: 1.43 2.77 -0.34; O 168: 1.34 -2.52 -1.44; O 85: 0.13 -3.06 1.19; O 129: 2.29 1.65 -1.93; O 154: 1.34 -0.66 3.14; O 160: -2.58 0.48 -2.36; Ga 45: 2.84 -2.14 -0.40; O 94: 0.19 0.52 -3.62; Ga 48: -1.46 -3.06 2.10", "about_this_form": ["In r²SCAN this form's highest filled level lies over the conduction edge or within 0.3 eV of it, so in a larger cell the band may take its electrons.", "Its H is bonded as at charge +1, and metals nearby trap the two further electrons. Except in Ga-rich films with no In, such forms nearly always lie over their site's form at +1 in HSE06, even with the Fermi level at the conduction edge.", "The film doesn't go back once this defect is undone, so its changes include a lasting rearrangement."], "atoms": [{"line": "O 1s of atom 139", "is": "a hydroxyl's O", "neighbours_(and_how_many_O_each_metal_has)": "Ga at 1.90 Å (4 O), In at 2.24 Å (6 O), In at 2.57 Å (4 O); H at 0.989 Å", "from_the_defect_Å": 0.99, "in_the_perfect_film": "Ga at 1.85 Å (4 O), In at 2.09 Å (5 O), In at 2.14 Å (5 O)", "moved_from_there_Å": 0.07, "initial-state_shift_in_r²SCAN_eV": 1.07, "of_which_the_change_from_the_perfect_film_eV": 1.08, "shift_with_the_hole_eV": {"r²SCAN": 1.57, "LAK": 1.67, "HSE06": 1.57}}, {"line": "In 3d of atom 18", "is": "a metal with a share of the trapped electrons", "neighbours": "O at 2.15, 2.20, 2.33 and 2.57 Å; nearest metal In at 2.88 Å", "from_the_defect_Å": 3.06, "in_the_perfect_film": "O at 2.09, 2.14, 2.16, 2.17 and 2.23 Å; nearest metal Ga at 2.83 Å", "moved_from_there_Å": 0.45, "s_electrons_gained_in_r²SCAN": 0.25, "initial-state_shift_in_r²SCAN_eV": 0.16, "of_which_the_change_from_the_perfect_film_eV": -0.38, "shift_with_the_hole_eV": {"r²SCAN": -0.64, "LAK": -0.65, "HSE06": -0.72}}], "other_atoms_within_4_Å": {"columns": "the atom (and its neighbours), its distance from the defect in Å, its initial-state shift in r²SCAN, and the change in that from the perfect film, in eV", "rows": ["O 147 (InGaZn) 1.85 -0.12 0.54", "Ga 39 (4 O) 2.41 0.38 0.24", "Ga 58 (4 O) 2.79 -0.42 0.24", "Zn 71 (4 O) 2.84 -0.25 0.02", "O 157 (InGa2) 2.85 0.37 0.20", "In 16 (6 O, was 5 O) 2.86 0.01 -0.16", "O 113 (InGaZn, was InGa2Zn) 2.88 -0.30 -0.97", "O 151 (InGa2) 2.96 -0.20 -0.06", "In 3 (5 O) 3.14 -0.16 0.20", "O 168 (InGaZn2) 3.19 -0.01 -0.08", "O 85 (InGa2) 3.29 -0.12 -0.40", "O 129 (In2Ga) 3.42 -0.23 0.13", "O 154 (Ga2) 3.48 -0.66 0.15", "O 160 (In2GaZn) 3.53 -0.10 0.00", "Ga 45 (4 O) 3.58 -0.01 -0.10", "O 94 (InGa2) 3.67 0.70 0.13", "Ga 48 (4 O) 3.99 -0.44 -0.44"]}, "initial-state_shifts_in_r²SCAN_of_the_cell's_101_O_other_than_a_hydroxyl's": {"mean_change_from_the_perfect_film_of_the_10_within_4_Å_eV": -0.04, "greatest_eV": {"here": 0.77, "at_the_same_sites_in_the_perfect_film": 0.7}, "number_over_+0.8_eV": {"here": 0, "at_the_same_sites_in_the_perfect_film": 0}}, "rough_addition_to_the_shifts_beside_the_defect_if_it_were_alone,_with_no_background_or_free_carriers,_as_a_point_charge_in_the_film's_calculated_static_permittivity_eV": -0.2, "mean_seconds_for_one_hole_on_16_vCPUs,_with_the_last_two_starting_from_r²SCAN's_orbitals": {"the start in PBEsol": 220, "r²SCAN": 326, "LAK": 438, "HSE06": 2388}, "run_times": ["r²SCAN ground state, with core levels and field gradients, in VASP, 2 runs (174 to 175 atoms): 748 to 883 s each on 16 vCPUs (AMD EPYC).", "single points with a core hole in r²SCAN, then LAK, then HSE06, in VASP, 2 runs (175 atoms): 3,256 to 3,488 s each on 16 vCPUs (Intel Xeon).", "LAK ground state, with core levels and field gradients, in VASP (175 atoms): 845 s on 16 vCPUs (AMD EPYC).", "HSE06 ground state, with core levels and field gradients, in VASP (175 atoms): 3,574 s on 16 vCPUs (AMD EPYC)."]}